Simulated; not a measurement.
{"formula": "Tb2Cu(SO4)2(OH)4", "space_group": "P2_1/c", "property": "band gap", "method": {"name": "HSE06, without phonons or spin–orbit coupling", "program": "our DFT code", "known_error": "In our tests on nine magnetic oxides of copper, HSE06's gap was always wider than the measured one, by 1.4 eV on average."}, "notes": ["Real 4f levels can lie within the gap, and absorb light below it.", "Excitations within a partly filled d shell can absorb light far below this gap.", "Coordinates of k are in the reciprocal axes of the conventional cell.", "The remaining notes are on the crystal's structure and ground state.", "Tb is calculated as trivalent, with its 4f electrons held in the core, so their moment and levels are left out. Its PAW file is pslibrary's, regenerated with an added f projector that was set by agreement with VASP.", "r²SCAN can choose the wrong magnetic order, or give one to a crystal that really has none."], "values": {"band_gap_eV": 4.44, "gap_type": "indirect", "valence_top_at": "zone-boundary point k = (0, 0, 0.5)", "conduction_bottom_at": "zone-boundary point k = (0, 0.5, 0.5)", "least_direct_gap_eV": 4.54, "least_direct_gap_at": "zone-boundary point k = (0, 0.5, 0)", "sizes_of_the_largest_moments_within_atomic_spheres_μB": {"Cu": 0.75}}, "structure": {"cell": {"a": 6.272, "b": 6.669, "c": 10.711, "beta": 98}, "sites": [["Tb", "4e", 0.0765, 0.0079, 0.3189], ["Cu", "2a", 0, 0, 0], ["H", "4e", 0.2501, 0.7134, 0.6231], ["H", "4e", 0.2736, 0.621, 0.3867], ["S", "4e", 0.3615, 0.1693, 0.6291], ["O", "4e", 0.1051, 0.6819, 0.6373], ["O", "4e", 0.1217, 0.6574, 0.373], ["O", "4e", 0.1961, 0.0574, 0.5402], ["O", "4e", 0.2501, 0.1934, 0.744], ["O", "4e", 0.4126, 0.1399, 0.0761], ["O", "4e", 0.4495, 0.5407, 0.8389]], "relaxed_in": "r²SCAN", "starting_structure": "a measured one from the Crystallography Open Database"}, "ground_state": {"method": "r²SCAN", "program": "our DFT code", "energy_above_hull_meV_per_atom": 0, "band_gap_eV": 1.97, "magnetic_order_without_4f_moments": "antiferromagnetic"}, "notes_on_the_results": {"notes": ["The remaining notes are on the crystal's structure and ground state.", "Tb's filled 4f level can really lie above the anions' bands, and narrow the gap greatly. Tb₂O₃'s measured optical gap is 3.8 eV (quoted by Gillen et al., arXiv:1208.0503), while in our test HSE06 gave 5.1 with Tb's 4f shell frozen."]}, "run_times": {"this_property": ["Our DFT code, HSE06 single point with band energies (42 atoms, 18 k-points, bands at 7 k-points, spin-polarised): 18 min on 16 vCPUs (AMD EPYC)."]}}